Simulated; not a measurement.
{"formula": "WAlB", "space_group": "Cmcm", "property": "Bader charges", "method": {"name": "r²SCAN, with Bader's analysis of the density", "program": "our DFT code", "known_error": "In our tests on over 100 crystals, our DFT code's and VASP's mean charges of an element differed by 0.01 e in the median, and by about 0.3 e at most, in perchlorates, where our DFT code's match a calculation with all the electrons."}, "notes": ["A Bader charge is not an oxidation state: in a salt it's usually smaller, and in an alloy it also counts how the atoms share the space.", "Our own script averages the atoms' charges, and gives any maximum of the density on a bond between two like atoms of a non-metal or metalloid to those atoms.", "Electrons between the atoms, as in an electride, count as an atom's unless the density has a maximum there.", "The values leave out spin–orbit coupling."], "values": {"mean_charges_e": {"W": -0.52, "Al": 1.49, "B": -0.98}, "mean_basin_volumes_Å3": {"W": 18.4, "Al": 7.5, "B": 8.7}}, "structure": {"cell": {"a": 3.201, "b": 13.915, "c": 3.107}, "sites": [["W", "4c", 0, 0.0903, 0.25], ["Al", "4c", 0, 0.3, 0.25], ["B", "4c", 0, 0.4656, 0.25]], "relaxed_in": "r²SCAN", "starting_structure": "a calculated one from the Materials Project"}, "ground_state": {"method": "r²SCAN", "program": "our DFT code", "energy_above_hull_meV_per_atom": 0, "magnetic_order": "none"}, "run_times": {"this_property": ["Our DFT code, r²SCAN single point with Bader charges (6 atoms, 1,200 k-points): 31 s on 4 vCPUs (Intel Xeon)."]}}